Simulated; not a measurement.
{"formula": "NaTl2GdF6", "space_group": "I4/m", "property": "Mössbauer parameters", "of": {"nucleus": "155Gd"}, "method": {"name": "r²SCAN", "program": "dft", "known_error": "In our tests its isomer shifts missed 17 measured ones by 0.02 mm/s on average, of a range of 0.7."}, "notes": ["The parameters are for atoms at rest. Velocities are for the γ ray of 86.5 keV. The coupling is eQVzz, for the ground level's tabulated quadrupole moment Q of +1270 mb (Stone, IAEA, INDC(NDS)-0833, 2021).", "The isomer shift is against a source in SmPd₃, from the density at the nucleus by a straight line that is fitted to the measured shifts of 17 sites. Thirteen of those sites are in closely related silicides, and none is in an oxide. In our tests on three metals, Vzz was 0.4 to 1.6 times the measured one.", "Spin–orbit coupling is left out, which can move the gradients at and beside Tl and Gd. In our tests it moved some heavy elements' by next to nothing, and Bi's in Bi₂Se₃ by over half.", "The gradients are those of the magnetic state, whose order, uneven filling of the orbitals or slight distortion can give a site a gradient or an asymmetry that the structure's symmetry forbids.", "The remaining notes are on the crystal's structure and ground state.", "Without spin–orbit coupling, the gap in r²SCAN of a halide of Tl or Pb is typically about 10% too narrow.", "With spin–orbit coupling a gap in r²SCAN is usually too narrow, so it needn't be nearer the real one than the gap without.", "r²SCAN can choose the wrong magnetic order, or give one to a crystal that really has none."], "caution": "The crystal's structure or ground state is in some doubt; see the notes after the results.", "structure": {"cell": {"a": 6.219, "c": 9.008}, "sites": [["Na", "2a", 0, 0, 0], ["Tl", "4d", 0, 0.5, 0.25], ["Gd", "2b", 0, 0, 0.5], ["F", "4e", 0, 0, 0.254], ["F", "8h", 0.2013, 0.3059, 0]], "relaxed_in": "r²SCAN", "starting_structure": "a calculated one, made by putting other elements into a structure from the Materials Project or the Crystallography Open Database and relaxing it with the learned potential PET-OMat"}, "values": {"sites": {"Gd": {"isomer_shift_mm_per_s": 0.53, "quadrupole_coupling_mm_per_s": 0.14, "Vzz_1e21_V_per_m2": 0.32, "asymmetry": 0, "Vzz_axis": "along c (towards a neighbouring F)"}}}, "ground_state": {"method": "r²SCAN", "program": "dft", "energy_above_hull_meV_per_atom": 58, "magnetic_order": "ferromagnetic", "kind_of_order_is_decided_in_this_method": false}, "notes_on_the_results": {"notes": ["No hyperfine field is given, since in our tests at Eu and Gd its contact part was 3 to 8 times the whole measured field.", "The remaining notes are on the crystal's structure and ground state.", "The magnetic order is undecided, since the lowest states are too close to rank with confidence."]}, "run_times": {"this_property": ["r²SCAN single point with electric field gradients (10 atoms, 6×6×6 k-mesh, spin-polarised): 53 s on 4 vCPUs (Intel Xeon)."]}}